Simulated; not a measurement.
{"material": "amorphous Hf₉₂Al₈ oxide", "family": "amorphous high-κ oxides", "design": {"base": "Hf", "second": "Al", "second_percent": 8, "third": null, "third_percent": 0, "fourth": null, "fourth_percent": 0, "nitrogen": 0}, "nominal_atomic_percent": {"Al": 2.7, "Hf": 31.08, "O": 66.22}, "method": "One cell of this glass, which learned potentials quenched from the melt and DFT then relaxed. One cell's values scatter about the glass's. Springs kept the hot anions from pairing. So fast a quench leaves more disorder than a real glass has, and the composition may really crystallise or unmix. VASP then calculated the cells in r²SCAN+rVV10 at one k-point, without spin. A cell counts as relaxed if no force is over 0.15 eV/Å. A learned potential proposes how the ions follow a strain or a field, and directions in which it slides are pinned. That can leave one cell's modulus a fifth too high. The moduli are Voigt's averages, an upper bound. Neighbours are counted within 1.32 times the cation's usual distance to its three nearest anions, and their means are over the cations. The mean bond length averages each kind of bond's median. The formation energy is from the elements' crystals and molecules, whose runs had their own cutoff and k-meshes, with no correction. The electrons' responses are plain r²SCAN's. The spectrum is of independent electrons on a finer mesh, with the empty bands raised by HSE06's shift. Tauc's line is fitted where α is 30,000 to 200,000 per cm, and no gap is given where it ends well below the cells' lowest transitions. The index is at 633 nm, from ε∞ in a finite field, with that spectrum's dispersion.", "check_against_measurements": {"summary": "Against measurements on dense films and bulk glasses of oxides and oxynitrides, this method's mean error, and its root-mean-square error in a change, were: density 1% low and 5% (45 cases); Young's modulus 18% low and 21% (29 cases); index 1% high and 3% (34 cases); dielectric constant κ 3% low and 37% (76 cases); Tauc gap 13% low and 23% (31 cases, and 1 with no value). Over amorphous materials of all sorts, they were 1% high and 2% for 50 bond lengths, and 1% high and 13% for 53 coordination numbers. No formation energy or thermal conductivity was compared.", "properties": {"density": {"bar": "met", "least_change_taken_as_resolved": "12%"}, "Young's modulus": {"bar": "missed, with an error in a change of 21% (23% among films), against a bar of 11% and 64% for predicting no change", "least_change_taken_as_resolved": "26%"}, "refractive index": {"bar": "missed, with an error in a change of 4.1% among films, against a bar of 3.5% and 19% for predicting no change", "least_change_taken_as_resolved": "7%"}, "dielectric constant κ": {"bar": "missed, with an error in a change of 37% (45% among films), against a bar of 15% and 90% for predicting no change", "least_change_taken_as_resolved": "57%"}, "Tauc gap": {"bar": "missed, with an error in a change of 23%, against a bar of 9% and 39% for predicting no change", "least_change_taken_as_resolved": "26%"}, "mean bond length": {"bar": "missed, with an error in a change of 2.7% among films, against a bar of 2% and 22% for predicting no change", "least_change_taken_as_resolved": "4%"}, "mean coordination number": {"bar": "missed, with an error in a change of 13% (15% among films), against a bar of 10% and 69% for predicting no change", "least_change_taken_as_resolved": "17%"}}}, "atoms_in_the_cell": {"Al": 4, "Hf": 30, "O": 66}, "density_g_per_cm3": 9.368, "youngs_modulus_gpa": 168.586, "mean_coordination": 6.559, "mean_bond_length_angstrom": 2.098, "formation_energy_ev_per_atom": -3.693, "static_dielectric_constant": 19.634, "refractive_index": 2.097, "tauc_gap_ev": 5.334, "bulk_modulus_gpa": 155.338, "shear_modulus_gpa": 63.901, "electronic_dielectric_constant": 4.273, "hse06_gap_between_levels_at_gamma_ev": 5.28, "failures": [], "structure_from_the_learned_potential": {"cubic_cell_side_angstrom": 10.529, "positions_angstrom": {"Al": [[1.991, 9.29, 7.377], [3.137, 8.835, 3.674], [4.872, 7.659, 6.127], [8.332, 5.982, 8.147]], "Hf": [[8.719, 9.057, 0.62], [4.613, 0.479, 6.149], [6.209, 9.146, 3.91], [9.686, 0.349, 8.635], [10.425, 3.54, 9.801], [1.148, 0.533, 1.073], [2.459, 5.217, 0.995], [9.12, 8.791, 5.773], [7.528, 1.76, 0.612], [5.34, 4.671, 2.143], [6.475, 2.548, 4.15], [5.507, 4.078, 9.452], [2.108, 1.808, 7.997], [4.651, 0.692, 9.639], [9.945, 3.57, 2.992], [7.908, 5.784, 4.812], [2.506, 3.959, 4.4], [0.662, 7.526, 10.063], [8.106, 5.516, 0.646], [10.458, 7.035, 2.819], [7.222, 1.854, 7.718], [9.159, 0.214, 3.222], [5.559, 8.175, 0.911], [6.864, 8.965, 8.336], [10.041, 3.583, 6.261], [1.581, 0.902, 4.485], [1.523, 6.838, 5.686], [3.681, 7.218, 8.979], [4.886, 4.699, 6.417], [4.15, 0.932, 2.316]], "O": [[7.865, 10.191, 4.598], [9.139, 1.962, 7.062], [7.594, 7.754, 4.598], [2.945, 9.981, 5.222], [3.488, 5.003, 2.834], [0.838, 0.204, 7.492], [8.768, 2.262, 9.473], [9.283, 3.782, 1.034], [4.487, 9.238, 2.364], [6.405, 1.622, 5.924], [6.525, 4.587, 3.834], [8.915, 5.565, 2.874], [1.378, 3.646, 0.523], [0.95, 4.944, 5.773], [6.038, 6.167, 5.862], [3.271, 5.541, 5.539], [4.079, 6.877, 0.419], [8.358, 10.074, 7.244], [9.202, 0.477, 1.079], [5.252, 2.678, 2.569], [9.948, 6.947, 4.872], [9.758, 8.93, 9.299], [2.088, 8.535, 9.035], [9.596, 8.859, 2.692], [1.355, 6.872, 1.362], [0.973, 4.804, 3.021], [7.102, 9.149, 2.02], [2.626, 1.935, 6.063], [4.215, 4.268, 0.439], [8.173, 7.581, 7.396], [7.715, 10.491, 9.717], [4.284, 5.269, 8.296], [0.667, 9.264, 0.702], [0.554, 8.32, 6.686], [2.783, 2.183, 3.319], [5.676, 9.29, 6.02], [3.096, 7.79, 6.816], [4.558, 3.282, 5.07], [2.259, 10.292, 2.829], [7.881, 1.873, 2.753], [6.783, 3.844, 0.779], [0.604, 2.77, 4.724], [7.223, 7.99, 10.146], [0.694, 1.411, 9.761], [4.551, 7.88, 4.356], [5.814, 0.314, 7.931], [3.335, 0.029, 7.838], [1.989, 6.026, 9.577], [5.696, 0.757, 0.924], [4.863, 9.149, 9.809], [5.385, 7.63, 7.894], [6.291, 3.635, 7.503], [9.438, 7.108, 0.859], [6.452, 6.343, 1.602], [8.695, 3.593, 4.618], [1.77, 7.661, 3.875], [0.223, 1.528, 2.69], [8.664, 5.072, 6.669], [9.633, 5.493, 9.364], [10.409, 10.322, 4.804], [5.254, 0.542, 4.049], [7.097, 5.429, 9.328], [3.809, 2.435, 8.815], [3.088, 0.807, 0.513], [0.752, 3.358, 7.951], [6.208, 2.156, 9.541]]}}, "structure_relaxed_by_dft": {"cubic_cell_side_angstrom": 10.494, "positions_angstrom": {"Al": [[1.985, 9.254, 7.367], [3.126, 8.802, 3.651], [4.858, 7.632, 6.107], [8.3, 5.971, 8.117]], "Hf": [[8.72, 9.026, 0.619], [4.607, 0.513, 6.12], [6.188, 9.112, 3.9], [9.659, 0.341, 8.607], [10.397, 3.541, 9.77], [1.136, 0.528, 1.069], [2.439, 5.194, 1.017], [9.088, 8.765, 5.75], [7.519, 1.776, 0.611], [5.315, 4.661, 2.148], [6.462, 2.534, 4.142], [5.472, 4.047, 9.412], [2.099, 1.806, 7.986], [4.65, 0.688, 9.615], [9.88, 3.545, 2.976], [7.881, 5.766, 4.812], [2.485, 3.938, 4.4], [0.63, 7.457, 9.997], [8.057, 5.519, 0.644], [10.428, 6.979, 2.811], [7.218, 1.828, 7.698], [9.114, 0.2, 3.205], [5.555, 8.16, 0.907], [6.837, 8.936, 8.307], [10.012, 3.562, 6.244], [1.559, 0.899, 4.46], [1.516, 6.812, 5.668], [3.664, 7.178, 8.955], [4.877, 4.671, 6.394], [4.135, 0.938, 2.307]], "O": [[7.832, 10.164, 4.594], [9.141, 1.931, 7.034], [7.573, 7.732, 4.565], [2.956, 9.967, 5.174], [3.464, 4.975, 2.841], [0.845, 0.195, 7.474], [8.745, 2.27, 9.428], [9.231, 3.767, 1.011], [4.479, 9.215, 2.36], [6.422, 1.599, 5.902], [6.467, 4.575, 3.855], [8.858, 5.521, 2.868], [1.361, 3.608, 0.561], [0.958, 4.916, 5.763], [6.032, 6.151, 5.858], [3.271, 5.522, 5.519], [4.07, 6.863, 0.428], [8.318, 10.053, 7.22], [9.191, 0.495, 1.058], [5.233, 2.677, 2.56], [9.91, 6.91, 4.862], [9.703, 8.866, 9.235], [2.078, 8.487, 9.012], [9.588, 8.822, 2.689], [1.356, 6.869, 1.336], [0.943, 4.817, 3.004], [7.104, 9.152, 2.017], [2.564, 1.95, 6.037], [4.186, 4.265, 0.44], [8.133, 7.554, 7.347], [7.693, 10.458, 9.685], [4.261, 5.244, 8.256], [0.607, 9.244, 0.657], [0.547, 8.29, 6.672], [2.767, 2.177, 3.303], [5.654, 9.267, 6.0], [3.081, 7.772, 6.786], [4.543, 3.198, 5.099], [2.243, 10.249, 2.794], [7.883, 1.894, 2.738], [6.744, 3.845, 0.78], [0.583, 2.776, 4.678], [7.214, 7.941, 10.118], [0.7, 1.426, 9.717], [4.538, 7.848, 4.339], [5.794, 0.317, 7.9], [3.323, 0.035, 7.809], [1.978, 5.963, 9.539], [5.69, 0.762, 0.934], [4.871, 9.124, 9.769], [5.361, 7.602, 7.87], [6.277, 3.61, 7.471], [9.411, 7.074, 0.885], [6.428, 6.34, 1.62], [8.644, 3.576, 4.614], [1.759, 7.635, 3.857], [0.223, 1.506, 2.689], [8.646, 5.044, 6.661], [9.617, 5.527, 9.331], [10.364, 10.283, 4.792], [5.254, 0.555, 4.028], [7.069, 5.403, 9.285], [3.831, 2.439, 8.752], [3.081, 0.812, 0.495], [0.755, 3.363, 7.926], [6.204, 2.143, 9.514]]}}, "run_times": ["melt and quench on the learned potential PET-MAD-S 1.6, 6 runs (98 to 101 atoms): 3,828 to 4,053 s each on 4 vCPUs (Intel Xeon).", "r²SCAN+rVV10 relaxation in VASP, 6 runs (98 to 101 atoms): 263 to 586 s each on 16 vCPUs (AMD EPYC, Intel Xeon).", "r²SCAN response to a field in VASP, 4 runs (98 to 101 atoms): 822 to 1,062 s each on 16 vCPUs (Intel Xeon).", "r²SCAN+rVV10 force constants in VASP, 4 runs (98 to 101 atoms): 561 to 976 s each on 16 vCPUs (AMD EPYC, Intel Xeon).", "r²SCAN+rVV10 elastic constants in VASP, 6 runs (98 to 101 atoms): 730 to 1,190 s each on 16 vCPUs (Intel Xeon).", "HSE06 levels in VASP, 4 runs (98 to 101 atoms): 156 to 300 s each on 16 vCPUs (AMD EPYC, Intel Xeon).", "r²SCAN optical spectrum in VASP, 4 runs (98 to 101 atoms): 431 to 806 s each on 16 vCPUs (AMD EPYC, Intel Xeon)."]}